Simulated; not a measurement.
{"formula": "YPd2Sn2", "space_group": "I4/mmm", "property": "Mössbauer parameters", "of": {"nucleus": "119Sn"}, "method": {"name": "r²SCAN", "program": "dft", "known_error": "In our tests its isomer shifts missed 27 measured ones by 0.12 mm/s on average, and its splittings were typically a quarter off, and too large for tin(II)."}, "notes": ["The parameters are for atoms at rest. Velocities are for the γ ray of 23.87 keV. The splitting has the sign of eQVzz, for the excited level's tabulated quadrupole moment Q of −132 mb (Stone, IAEA, INDC(NDS)-0833, 2021).", "The isomer shift is against CaSnO₃ or SnO₂, from the density at the nucleus by a straight line that is fitted to the measured shifts of 27 sites. How well it ranks similar crystals hasn't been tested.", "Spin–orbit coupling is left out, which can move the gradients at and beside Sn. In our tests it moved some heavy elements' by next to nothing, and Bi's in Bi₂Se₃ by over half."], "caution": "The crystal's structure or ground state is in some doubt; see the notes after the results.", "values": {"sites": {"Sn": {"isomer_shift_mm_per_s": 1.66, "quadrupole_splitting_mm_per_s": -0.71, "Vzz_1e21_V_per_m2": 8.56, "asymmetry": 0, "Vzz_axis": "along c (towards a neighbouring Sn)"}}}, "structure": {"cell": {"a": 4.493, "c": 10.856}, "sites": [["Y", "2a", 0, 0, 0], ["Pd", "4d", 0, 0.5, 0.25], ["Sn", "4e", 0, 0, 0.3735]], "relaxed_in": "r²SCAN", "starting_structure": "a calculated one from the Alexandria database"}, "ground_state": {"method": "r²SCAN", "program": "dft", "energy_above_hull_meV_per_atom": 104, "magnetic_order": "none"}, "notes_on_the_results": {"notes": ["By Löwdin's projections, Sn's valence shell holds 1.34 s and 2.99 p electrons, of which the p orbital along the axis of Vzz holds 0.88 electrons, and the two across it 1.06 each on average. These counts move charge from anions to cations, so they compare only between sites with like neighbours, and to about 0.03 electron. In our tests an imbalance of under 0.2 electron followed the gradient poorly. In a few test crystals an s electron was worth about +3.6 mm/s of shift, and a p electron −0.4.", "The remaining notes are on the crystal's structure and ground state.", "Another structure of this formula, one built by analogy with a form of CePd₂Sn₂, in space group P4/nmm, lies 44 meV per atom below the crystal."]}, "run_times": {"this_property": ["r²SCAN single point with electric field gradients, 2 runs (5 atoms): 29 s (1,600 k-points) and 70 s (3,888 k-points) on 4 vCPUs (Intel Xeon).", "r²SCAN single point (5 atoms, 864 k-points): 26 s on 4 vCPUs (Intel Xeon).", "Together these used 8.3 vCPU-minutes."]}}